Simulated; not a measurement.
{"film": "amorphous SiO₂", "guest": "Ba", "charge": "+2", "method": "Plane-wave PAW DFT in our DFT code, at Γ, in fixed periodic cells with one added atom of the guest. Many starts were proposed by a learned potential, and r²SCAN found every structure here, with a cutoff of 330 eV, coarse grids and a held total spin. Energies are single points at those structures, with a free spin and the program's search for lower electronic states, in r²SCAN, r²SCAN+rVV10 and PBEsol at 570 eV, and in HSE06 and DD-PBE0 at 510 eV. (The cutoffs are smooth, and the program's warnings quote their upper ends, 10% higher.) Another method may prefer another site, spin or path than r²SCAN's. DD-PBE0 is PBE0 with 1/ε∞ of exact exchange, here 0.47. A full shell with a wide gap was tested for a magnetic state only in r²SCAN. There is no spin–orbit coupling, and no thermal or zero-point term. A cell's highest filled and lowest empty Kohn–Sham levels are given where they lie at the guest, shifted for its images, which can put them outside the gap.", "cells": "The film is modelled by 6 periodic cells, with no surface, which were chosen from 12 for a low energy, a wide gap and few dangling bonds. First the learned potential PET-MAD-S 1.6 quenched them from the melt at a median rate of about 80 K/ps, with springs to keep hot anions from pairing. r²SCAN, in an earlier build of our DFT code, then aged each by keeping whichever of over 100 local disturbances lowered it, and r²SCAN+rVV10 relaxed it to zero stress. This record uses 4 of them.", "check_against_measurements": "This film and charge haven't been checked. In the method's main check, which it missed, singly charged ions' barriers in SiO₂ and As₂Se₃ were about a quarter too low. Six looser comparisons were from 56% too low to 31% too high, and four disputed or doubtful measurements were missed by factors of 2 to 9.", "known_errors": "Cells' barriers scatter by a median 21% of their mean. A missed chain leaves a barrier too high, and a missed site too low. Searched twice as hard from another seed, 11 barriers under 2.8 eV moved by a mean of 7% (37% at worst). Higher ones are usually too high: 11 moved by a mean of 12% (39% at worst), mostly downwards. The RPA, at r²SCAN's structures, differed from 113 full shells' barriers by a mean of 4%, and VASP's r²SCAN from 14 barriers by 1%. In cells four times as large, 9 barriers at charge +1 moved by a mean of 1.4%, and 3 other saddles weren't found again. Real films have rarer and deeper traps, and other defects, than a few small cells do.", "film_alone": {"atoms_in_a_cell": {"O": 72, "Si": 36}, "density_g_per_cm3": 2.24, "r²SCAN_permittivity_at_Γ_as_a_median_of_three_cells": {"static": 3.82, "optical": 2.14}, "gap_at_Γ_eV": {"r²SCAN": 6.39, "r²SCAN+rVV10": 6.27, "PBEsol": 5.66, "HSE06": 7.5, "DD-PBE0": 10.58}}, "definitions": "A cell's barrier is the highest top on the lowest chain of hops found that takes the guest from its lowest site to a site at least 10 Å away, and counts from the lowest site. The search, in r²SCAN, pulled the guest from the low sites in many directions, ran elastic bands between some of them, converged the saddles that mattered, and relaxed to both sides of each. The other methods were run only at the first site and r²SCAN's one or two highest tops, so they can miss their own highest. It's that atom's own barrier, with no field and no other defect. The charge is the whole cell's, and the barrier has no correction for its images. The film's strain energy is that of its atoms as they stand, with the guest taken away, over the untouched film. Its lasting change compares the last site with the first, each emptied and relaxed. Two of the film's atoms count as bonded up to 0.33 Å over their covalent radii's sum, unless both are Si, Ge, B or P and they share two or more N, O or C neighbours. A bond is listed as broken or made only if their distance also changes by over 0.5 Å, and a metal's contacts with metals, Si or Ge aren't listed.", "this_charge's_mean_energy_over_the_stablest_at_mid-gap_eV": {"r²SCAN": 0.0, "HSE06": 0.0}, "mean_barrier_eV": {"r²SCAN": 1.44, "r²SCAN+rVV10": 1.48, "PBEsol": 1.31, "HSE06": 1.35, "DD-PBE0": 1.36}, "methods_spread_percent_of_r²SCAN's": 12, "methods_agree_on_the_cells'_order": false, "rates": {"about": "log₁₀ of the rate a second of such a move, from each method's mean barrier, with an assumed prefactor of 10¹³ a second, no field, and the film and the charge unchanged. An error of 0.2 eV is 1.5 powers of ten at 400 °C.", "100 °C": {"r²SCAN": -6.4, "r²SCAN+rVV10": -7.0, "PBEsol": -4.7, "HSE06": -5.2, "DD-PBE0": -5.4, "r²SCAN's_slowest_and_fastest_cells": [-11.5, -2.5]}, "400 °C": {"r²SCAN": 2.2, "r²SCAN+rVV10": 1.9, "PBEsol": 3.2, "HSE06": 2.9, "DD-PBE0": 2.8, "r²SCAN's_slowest_and_fastest_cells": [-0.6, 4.4]}}, "by_cell": {"cell 1": {"search": "176 pulls and 4 bands met 16 sites and 8 converged saddles, in 4,020 force calls, of which the last 3,638 gained little or nothing.", "barrier_eV": {"r²SCAN": 1.51, "r²SCAN+rVV10": 1.51, "PBEsol": 1.31, "HSE06": 1.48, "DD-PBE0": 1.48}, "r²SCAN": {"lowest_site": {"film's_bonds_changed": "none", "neighbours_Å": "O 2.73, O 2.90, O 2.93, O 2.93, O 2.96, O 2.98, O 3.02, O 3.12, O 3.27", "guest's_Bader_charge_e": 1.74, "cell's_moment_μB": 0, "film's_strain_energy_eV": 1.08, "atoms_within_3.6_Å_of_the_guest_xyz": "O 1.59 0.80 2.07; O 0.56 0.81 -2.73; O -2.88 -0.17 -0.50; O 0.47 -2.87 0.32; O -1.63 -2.25 -1.00; O -0.67 2.73 0.98; O -1.64 1.70 -1.89; O 1.30 2.76 -0.63; O 2.77 0.79 -1.54; O -0.49 -0.17 3.45; Si -3.05 1.34 -1.11; Si 2.05 0.18 -2.87"}, "highest_top": {"distance_from_the_lowest_site_Å": 8.9, "film's_bonds_changed_since_then": "none", "neighbours_Å": "O 2.56, O 2.68, O 2.69, O 2.73, O 2.86, O 2.88", "guest's_Bader_charge_e": 1.72, "cell's_moment_μB": 0, "film's_strain_energy_eV": 1.63, "atoms_within_3.6_Å_of_the_guest_xyz": "O 1.71 1.37 1.32; O -1.71 -1.49 -1.43; O 1.48 1.92 -1.16; O -1.06 -2.37 0.83; O -2.75 -0.38 0.68; O -0.92 1.55 -2.24; Si -2.39 -1.82 0.05; Si 0.18 2.70 -1.83; Si 2.55 2.06 0.09; O -0.57 3.35 -0.54; O 0.56 -1.99 2.94"}, "hops": [{"top_eV": 0.92, "neighbours_at_the_top_Å": "O 2.63, O 2.68, O 2.81, O 3.11, O 3.12, O 3.13, O 3.24, O 3.35", "next_site_eV": 0.44, "neighbours_there_Å": "O 2.88, O 2.89, O 2.91, O 2.98, O 3.07, O 3.22, O 3.33", "guest_moves_Å": 6.5, "film's_largest_move_Å": 0.3, "lesser_sites_passed": 1}, {"top_eV": 1.51, "neighbours_at_the_top_Å": "O 2.56, O 2.68, O 2.69, O 2.73, O 2.86, O 2.88", "next_site_eV": 0.71, "neighbours_there_Å": "O 2.66, O 2.69, O 2.73, O 2.73, O 2.75, O 2.93, O 2.98, O 3.03, O 3.12", "guest_moves_Å": 6.1, "film's_largest_move_Å": 0.4, "lesser_sites_passed": 1}], "film's_bonds_changed_at_the_end": "none", "lasting_change_in_the_film_eV": 0.0}}, "cell 2": {"search": "236 pulls and 6 bands met 18 sites and 9 converged saddles, in 5,029 force calls, of which the last 3,646 gained little or nothing.", "barrier_eV": {"r²SCAN": 1.81, "r²SCAN+rVV10": 1.83, "PBEsol": 1.58, "HSE06": 1.72, "DD-PBE0": 1.68}, "r²SCAN": {"lowest_site": {"film's_bonds_changed": "none", "neighbours_Å": "O 2.75, O 2.84, O 2.91, O 2.91, O 3.00, O 3.05, O 3.11, O 3.33", "guest's_Bader_charge_e": 1.75, "cell's_moment_μB": 0, "film's_strain_energy_eV": 0.99, "atoms_within_3.6_Å_of_the_guest_xyz": "O -2.09 -1.60 0.78; O 1.65 -1.56 -1.70; O 2.14 0.02 1.97; O 1.20 2.55 -0.74; O -0.77 -1.66 -2.38; O -1.34 0.79 -2.62; O -2.84 1.15 -0.53; O 1.70 -2.38 1.58; O -2.22 0.38 2.64; Si -2.28 1.90 -1.88; Si 2.94 -1.34 1.50"}, "highest_top": {"distance_from_the_lowest_site_Å": 11.5, "film's_bonds_changed_since_then": "none", "neighbours_Å": "O 2.54, O 2.58, O 2.59, O 2.72, O 2.98, O 3.14", "guest's_Bader_charge_e": 1.72, "cell's_moment_μB": 0, "film's_strain_energy_eV": 1.7, "atoms_within_3.6_Å_of_the_guest_xyz": "O 2.46 -0.64 -0.05; O -2.48 0.69 -0.15; O 0.73 -2.49 -0.04; O -0.85 2.45 0.82; O -1.06 2.19 -1.71; Si -1.97 2.24 -0.36; O 2.37 1.89 -0.83; Si 2.38 -2.29 -0.21; Si 3.29 0.78 -0.04; O 1.17 2.24 2.47; O -1.68 -2.99 -1.01"}, "hops": [{"top_eV": 0.88, "neighbours_at_the_top_Å": "O 2.61, O 2.71, O 2.91, O 2.96", "next_site_eV": 0.54, "neighbours_there_Å": "O 2.80, O 2.83, O 2.92, O 2.93, O 3.00, O 3.18", "guest_moves_Å": 6.7, "film's_largest_move_Å": 0.4, "lesser_sites_passed": 3}, {"top_eV": 0.93, "neighbours_at_the_top_Å": "O 2.60, O 2.67, O 2.80, O 2.84, O 2.89", "next_site_eV": 0.31, "neighbours_there_Å": "O 2.66, O 2.75, O 2.85, O 2.90, O 2.95, O 2.98, O 3.14, O 3.15, O 3.37", "guest_moves_Å": 3.3, "film's_largest_move_Å": 0.3}, {"top_eV": 1.81, "neighbours_at_the_top_Å": "O 2.54, O 2.58, O 2.59, O 2.72, O 2.98, O 3.14", "next_site_eV": 0.41, "neighbours_there_Å": "O 2.68, O 2.74, O 2.84, O 2.90, O 3.08, O 3.09", "guest_moves_Å": 4.9, "film's_largest_move_Å": 0.2}], "film's_bonds_changed_at_the_end": "none", "lasting_change_in_the_film_eV": 0.0}}, "cell 3": {"search": "175 pulls and 4 bands met 15 sites and 6 converged saddles, in 3,154 force calls, until nothing was left to try.", "barrier_eV": {"r²SCAN": 1.29, "r²SCAN+rVV10": 1.3, "PBEsol": 1.13, "HSE06": 1.23, "DD-PBE0": 1.2}, "r²SCAN": {"lowest_site": {"film's_bonds_changed": "none", "neighbours_Å": "O 2.79, O 2.82, O 2.93, O 2.95, O 3.01, O 3.03, O 3.04, O 3.39", "guest's_Bader_charge_e": 1.76, "cell's_moment_μB": 0, "film's_strain_energy_eV": 1.01, "atoms_within_3.6_Å_of_the_guest_xyz": "O -1.83 -2.00 -0.66; O 0.39 -2.01 -1.94; O -0.99 -1.21 2.48; O -1.71 1.17 2.10; O -1.09 0.88 -2.66; O 2.29 -1.93 0.46; O -0.94 2.89 0.22; O -3.09 0.93 -1.05; O 0.13 -3.20 1.41; Si -1.10 -2.71 -1.93"}, "highest_top": {"distance_from_the_lowest_site_Å": 9.7, "film's_bonds_changed_since_then": "none", "neighbours_Å": "O 2.57, O 2.66, O 2.77, O 2.78, O 2.91, O 3.06, O 3.39", "guest's_Bader_charge_e": 1.73, "cell's_moment_μB": 0, "film's_strain_energy_eV": 1.57, "atoms_within_3.6_Å_of_the_guest_xyz": "O 2.05 -1.24 0.93; O -2.06 0.41 -1.62; O -1.02 2.52 -0.48; O 1.48 1.00 2.13; O 1.12 -2.40 -1.19; O -1.14 -1.86 -2.15; Si -2.46 1.76 -0.80; O -3.00 1.19 0.63; Si 2.59 -0.25 2.13; O -0.94 0.99 3.10; Si 2.08 -2.71 0.12; Si -2.57 -1.12 -1.97"}, "hops": [{"top_eV": 0.52, "neighbours_at_the_top_Å": "O 2.88, O 2.88, O 3.05, O 3.06, O 3.14, O 3.25", "next_site_eV": 0.1, "neighbours_there_Å": "O 2.79, O 2.84, O 2.89, O 2.90, O 2.98, O 3.07, O 3.13, O 3.30", "guest_moves_Å": 3.6, "film's_largest_move_Å": 0.2}, {"top_eV": 0.36, "neighbours_at_the_top_Å": "O 2.65, O 2.69, O 2.87, O 3.04, O 3.12, O 3.19, O 3.36", "next_site_eV": 0.1, "neighbours_there_Å": "O 2.74, O 2.77, O 2.79, O 2.86, O 2.94, O 3.04, O 3.22", "guest_moves_Å": 3.3, "film's_largest_move_Å": 0.2}, {"top_eV": 0.63, "neighbours_at_the_top_Å": "O 2.69, O 2.77, O 2.77, O 2.81, O 3.16", "next_site_eV": 0.42, "neighbours_there_Å": "O 2.82, O 2.88, O 2.88, O 2.89, O 2.94, O 3.06, O 3.12, O 3.38", "guest_moves_Å": 3.1, "film's_largest_move_Å": 0.2}, {"top_eV": 1.29, "neighbours_at_the_top_Å": "O 2.57, O 2.66, O 2.77, O 2.78, O 2.91, O 3.06, O 3.39", "next_site_eV": 0.01, "neighbours_there_Å": "O 2.78, O 2.85, O 2.90, O 2.91, O 2.95, O 3.00, O 3.23, O 3.29", "guest_moves_Å": 4.0, "film's_largest_move_Å": 0.3}], "film's_bonds_changed_at_the_end": "none", "lasting_change_in_the_film_eV": 0.0}}, "cell 4": {"search": "243 pulls and 5 bands met 20 sites and 15 converged saddles, in 4,575 force calls, of which the last 3,717 gained little or nothing.", "barrier_eV": {"r²SCAN": 1.15, "r²SCAN+rVV10": 1.28, "PBEsol": 1.2, "HSE06": 0.99, "DD-PBE0": 1.09}, "r²SCAN": {"lowest_site": {"film's_bonds_changed": "none", "neighbours_Å": "O 2.67, O 2.71, O 2.75, O 2.79, O 2.88, O 2.93, O 3.07, O 3.17, O 3.18", "guest's_Bader_charge_e": 1.72, "cell's_moment_μB": 0, "film's_strain_energy_eV": 1.06, "atoms_within_3.6_Å_of_the_guest_xyz": "O -0.99 -0.82 2.34; O 2.66 0.24 0.44; O -2.47 -0.83 -0.87; O 0.96 1.68 -2.01; O -1.62 1.27 -2.02; O 1.70 -1.88 1.48; O 0.73 2.69 1.29; O -1.75 2.04 1.67; O 0.08 -3.17 -0.17; Si -0.48 2.40 -2.36; Si 2.98 -0.85 1.65; Si -0.41 2.53 2.43; Si -2.83 0.13 -2.15; O 0.14 1.27 3.33"}, "highest_top": {"distance_from_the_lowest_site_Å": 11.7, "film's_bonds_changed_since_then": "none", "neighbours_Å": "O 2.70, O 2.74, O 2.78", "guest's_Bader_charge_e": 1.82, "cell's_moment_μB": 0, "lowest_empty_level": {"over_the_film's_valence_edge_eV": 3.75, "share_on_the_guest": 0.51}, "film's_strain_energy_eV": 0.9, "atoms_within_3.6_Å_of_the_guest_xyz": "O -2.67 -0.17 0.34; O -1.85 -0.84 -1.84; O -0.54 1.24 -2.43; Si -1.13 -0.15 -3.12; Si -3.31 -0.63 -1.12; O 0.11 -1.09 -3.42"}, "hops": [{"top_eV": 0.27, "neighbours_at_the_top_Å": "O 2.71, O 2.72, O 2.72, O 2.92, O 2.95, O 3.17, O 3.22", "next_site_eV": 0.11, "neighbours_there_Å": "O 2.81, O 2.84, O 2.85, O 2.96, O 2.99, O 3.18, O 3.21, O 3.23, O 3.35", "guest_moves_Å": 2.9, "film's_largest_move_Å": 0.2}, {"top_eV": 0.67, "neighbours_at_the_top_Å": "O 2.62, O 2.66, O 2.73, O 2.79, O 2.81", "next_site_eV": 0.26, "neighbours_there_Å": "O 2.75, O 2.80, O 2.88, O 2.90, O 3.04", "guest_moves_Å": 3.6, "film's_largest_move_Å": 0.2}, {"top_eV": 0.74, "neighbours_at_the_top_Å": "O 2.69, O 2.78, O 2.99, O 3.04, O 3.30", "next_site_eV": 0.39, "neighbours_there_Å": "O 2.79, O 2.81, O 2.86, O 2.88, O 2.93, O 2.99", "guest_moves_Å": 4.6, "film's_largest_move_Å": 0.4, "lesser_sites_passed": 3}, {"top_eV": 1.15, "neighbours_at_the_top_Å": "O 2.70, O 2.74, O 2.78", "next_site_eV": 0.87, "neighbours_there_Å": "O 2.74, O 2.77, O 2.89, O 3.13, O 3.17", "guest_moves_Å": 5.3, "film's_largest_move_Å": 0.3}], "film's_bonds_changed_at_the_end": "none", "lasting_change_in_the_film_eV": 0.0}}}, "doubts": ["Some of these results are doubtful; see the notes after them."], "notes_on_the_results": {"doubts": ["In cell 4 a clearly lower chain also goes 10 Å, but was followed only as far as a shallow site, so the barrier may be too high."]}, "run_times": ["further relaxations at one charge, in r²SCAN at the searches' cutoff, in our DFT code, 4 runs (109 atoms): 512 to 1,125 s each on 8 vCPUs (AMD EPYC).", "a stretch of the search for hops, in r²SCAN at the searches' cutoff, in our DFT code, 8 runs (109 atoms): 1,023 to 7,255 s each on 8 vCPUs (AMD EPYC, Intel Xeon).", "single points in r²SCAN, with the search for lower states, in our DFT code, 10 runs (108 to 109 atoms): 62 to 410 s each on 8 vCPUs (AMD EPYC).", "single points in r²SCAN, then r²SCAN+rVV10, then PBEsol, with the search for lower states, in our DFT code, 8 runs (109 atoms): 95 to 133 s each on 8 vCPUs (AMD EPYC).", "single points in HSE06, then DD-PBE0, with the search for lower states, in our DFT code, 8 runs (109 atoms): 13 to 22 s each on one H200.", "relaxations of the film with the guest taken out, in r²SCAN at the searches' cutoff, in our DFT code, 4 runs (108 atoms): 136 to 177 s each on 4 vCPUs (AMD EPYC).", "bands that could complete a lower chain, in r²SCAN at the searches' cutoff, in our DFT code (109 atoms): 14 s on one H100."]}